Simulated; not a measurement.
{"formula": "Ga3PTe3", "space_group": "Cm", "property": "Bader charges", "method": {"name": "r²SCAN+rVV10, with Bader's analysis of the density", "program": "our DFT code", "known_error": "In our tests on over 100 crystals, our DFT code's and VASP's mean charges of an element differed by 0.01 e in the median, and by about 0.3 e at most, in perchlorates, where our DFT code's match a calculation with all the electrons."}, "notes": ["Sites are numbered by element in the order of the structure's list, and are given only where an element's atoms differ by 0.05 e or more.", "A Bader charge is not an oxidation state: in a salt it's usually smaller, and in an alloy it also counts how the atoms share the space.", "Our own script averages the atoms' charges, and gives any maximum of the density on a bond between two like atoms of a non-metal or metalloid to those atoms.", "The values leave out spin–orbit coupling."], "caution": "The crystal's structure or ground state is in some doubt; see the notes after the results.", "values": {"mean_charges_e": {"Ga": 0.74, "P": -0.86, "Te": -0.46}, "charges_of_unlike_sites_e": {"Ga1": 0.72, "Ga2": 0.72, "Ga3": 0.79}, "mean_basin_volumes_Å3": {"Ga": 17.1, "P": 27.2, "Te": 37.6}}, "structure": {"cell": {"a": 13.499, "b": 4.046, "c": 7.1, "beta": 99.13}, "sites": [["Ga", "2a", 0, 0, 0], ["Ga", "2a", 0.2455, 0, 0.7589], ["Ga", "2a", 0.4991, 0, 0.5454], ["P", "2a", 0.0657, 0, 0.7087], ["Te", "2a", 0.3092, 0, 0.4418], ["Te", "2a", 0.5778, 0, 0.2153], ["Te", "2a", 0.8051, 0, 0.9905]], "relaxed_in": "r²SCAN+rVV10", "starting_structure": "a calculated one, made by putting other elements into a structure from the Materials Project or the Crystallography Open Database and relaxing it with the learned potential PET-OMat"}, "ground_state": {"method": "r²SCAN+rVV10", "program": "our DFT code", "energy_above_hull_meV_per_atom": 43, "magnetic_order": "none"}, "notes_on_the_results": {"notes": ["The remaining notes are on the crystal's structure and ground state.", "Another structure of this formula, one built by analogy in space group Pmn2_1, lies 9 meV per atom below the crystal.", "In r²SCAN+rVV10, a gap as narrow as this crystal's is often half the real one, or less."]}, "run_times": {"this_property": ["Our DFT code, r²SCAN+rVV10 single point with Bader charges (7 atoms, 432 k-points): 17 s on 16 vCPUs (AMD EPYC)."]}}